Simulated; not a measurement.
{"formula": "NaCaAlCl6", "space_group": "P312", "property": "spin–orbit splittings at the band edges", "method": {"name": "r²SCAN with spin–orbit coupling", "program": "dft", "known_error": "In our tests on 11 semiconductors with no atom heavier than tellurium, r²SCAN's split-off energies were typically 5% under the measured ones (in Carrier and Wei, arXiv:cond-mat/0403409), while its gaps are usually too narrow, and its spin splittings have had only one test against measurement (Sakano et al., arXiv:1205.3005)."}, "notes": ["The bands, and so the gap, were made self-consistent with spin–orbit coupling, with no atom moved.", "Coordinates of k are in the reciprocal axes of the conventional cell.", "The remaining notes are on the crystal's structure and ground state.", "The gap of a halide in r²SCAN+rVV10 is typically 25 to 35% too narrow, by our tests."], "structure": {"cell": {"a": 6.539, "c": 5.924}, "sites": [["Na", "1a", 0, 0, 0], ["Ca", "1d", "1/3", "2/3", 0.5], ["Al", "1f", "2/3", "1/3", 0.5], ["Cl", "6l", 0.3765, 0.0421, 0.7306]], "relaxed_in": "r²SCAN+rVV10", "starting_structure": "a calculated one from the Alexandria database"}, "values": {"r²SCAN_gap_without_the_coupling_eV": 5.22, "r²SCAN_gap_with_the_coupling_eV": 5.21, "valence_top_at": "near k = (0.17, 0, 0)", "conduction_bottom_at": "Γ", "valence_spin_splitting_meV": 5, "conduction_spin_splitting_meV": 0, "conduction_spin_splitting_coefficient_α_eV_Å": "under 0.05"}, "ground_state": {"method": "r²SCAN+rVV10", "program": "dft", "energy_above_hull_meV_per_atom": 45, "magnetic_order": "none"}, "notes_on_the_results": {"notes": ["Without the coupling, neither edge is a threefold level that lies clear of the other bands, so no split-off energy is given.", "Spins at the valence edge: the band's two branches lie 4.8 meV apart. The edge lies 0.185 Å⁻¹ from Γ, where time reversal makes them meet, and 7.6 meV higher than the band there. That is more than the splitting, so the edge has been moved by something else, and no linear coefficient describes it.", "Spins at the conduction edge: the band's two branches lie within 1 meV of each other. Near Γ they have no splitting that is linear in k, or one with a coefficient under 0.05 eV Å."]}, "run_times": {"this_property": ["r²SCAN single point, 2 runs (9 atoms): 5 s (4×4×4 k-mesh) and 11 s (252 k-points) on 4 vCPUs (Intel Xeon).", "r²SCAN single point with band energies, 2 runs (9 atoms, 4×4×4 k-mesh): 7 s (bands at 15 k-points) and 15 s (bands at 63 k-points) on 4 vCPUs (Intel Xeon).", "r²SCAN+SOC single point with band energies (9 atoms, 4×4×4 k-mesh, with a search for the band edges over many further k-points): 10 s on 16 vCPUs (Intel Xeon).", "Together these used 5.2 vCPU-minutes."]}}